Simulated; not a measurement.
{"formula": "C14H16N2O2S", "space_group": "P-1", "property": "refractive index and optical absorption", "method": {"name": "r²SCAN+rVV10 by independent particles, moved to HSE06's gap, without excitons, local fields, phonons or spin–orbit coupling", "program": "dft", "known_error": "In our tests on three crystals of molecules or rare-gas atoms the refractive index was 6 to 9% too high, partly because their relaxed cells are denser than the measured ones."}, "notes": ["Local fields, which are strong in a molecule or a molecular ion, would lower the index most along its bonds, and can halve the birefringence, though they hardly changed a carbonate's.", "The onsets rest on HSE06's gap, which is too narrow in such crystals, and leave out excitons, which lower a real edge and so take back much of that error, or reverse it. In our two tests, that gap lay 0.3 and 0.4 eV above the measured edge of absorption.", "Coordinates of k are in the reciprocal axes of the conventional cell.", "The remaining notes are on the crystal's structure and ground state.", "In a crystal of molecules, the gap in r²SCAN+rVV10 was typically 35 to 45% narrower than by G₀W₀ in our tests."], "structure": {"cell": {"a": 7.231, "b": 9.194, "c": 10.946, "alpha": 67.81, "beta": 89.51, "gamma": 69.67}, "sites": [["C", "2i", 0.0022, 0.215, 0.0857], ["C", "2i", 0.061, 0.2033, 0.9673], ["C", "2i", 0.0962, 0.083, 0.2074], ["C", "2i", 0.1811, 0.551, 0.6944], ["C", "2i", 0.2148, 0.0594, 0.9712], ["C", "2i", 0.2507, 0.9373, 0.212], ["C", "2i", 0.3092, 0.9274, 0.093], ["C", "2i", 0.3283, 0.1858, 0.5982], ["C", "2i", 0.3238, 0.4073, 0.6685], ["C", "2i", 0.3497, 0.3477, 0.2157], ["C", "2i", 0.3538, 0.7941, 0.347], ["C", "2i", 0.3636, 0.5401, 0.3101], ["C", "2i", 0.4673, 0.2732, 0.1252], ["C", "2i", 0.4773, 0.6325, 0.3338], ["H", "2i", -0.0147, 0.3043, 0.8721], ["H", "2i", 0.0493, 0.0923, 0.2994], ["H", "2i", 0.1198, 0.6736, 0.917], ["H", "2i", 0.0306, 0.5851, 0.6491], ["H", "2i", 0.1821, 0.5124, 0.8022], ["H", "2i", 0.0865, 0.338, 0.6464], ["H", "2i", 0.197, 0.4313, 0.1694], ["H", "2i", 0.238, 0.7742, 0.409], ["H", "2i", 0.2224, 0.6613, 0.6579], ["H", "2i", 0.26, 0.0486, 0.8794], ["H", "2i", 0.3436, 0.2508, 0.3102], ["H", "2i", 0.3999, 0.1949, 0.1033], ["H", "2i", 0.3796, 0.8058, 0.8269], ["H", "2i", 0.4285, 0.8153, 0.0947], ["H", "2i", 0.4106, 0.9284, 0.4555], ["H", "2i", 0.4695, 0.3727, 0.0312], ["O", "2i", 0.1977, 0.5535, 0.3428], ["O", "2i", 0.4514, 0.4453, 0.2431], ["N", "2i", 0.2363, 0.3055, 0.6468], ["N", "2i", 0.4809, 0.8428, 0.4152], ["S", "2i", 0.1986, 0.0872, 0.5554]], "relaxed_in": "r²SCAN+rVV10", "starting_structure": "a measured one from the Crystallography Open Database"}, "values": {"refractive_index_at_long_wavelengths": 1.81, "electronic_permittivity": 3.27, "refractive_index_at_589_nm": 1.87, "refractive_index_at_589_nm_by_polarisation": {"at 49° from c": 1.74, "at 48° from c": 1.88, "at 24° from a": 1.97}, "birefringence_at_long_wavelengths": 0.17, "birefringence_at_589_nm": 0.227, "abbe_number": 17, "onset_of_direct_absorption_at_1_per_μm_eV": 3.85, "onset_above_band_gap_eV": 0.08, "onset_of_direct_absorption_at_10_per_μm_eV": 3.86, "direct_absorption_at_589_nm_per_μm": 0, "efficiency_of_an_ideal_solar_cell_0.5_μm_thick_by_direct_absorption_percent": 0.2}, "ground_state": {"method": "r²SCAN+rVV10", "program": "dft", "energy_above_hull_meV_per_atom": 163, "magnetic_order": "none"}, "notes_on_the_results": {"notes": ["Every transition is moved up by 0.78 eV, which makes the least direct gap 3.85 eV, as in HSE06. The band gap in HSE06 is 3.77 eV, and without phonons nothing is absorbed between the two.", "The transition across r²SCAN+rVV10's least direct gap, at a point near k = (0.2, 0.13, 0.5), is weak: its Kane energy 2|p|²/m is 0.48 eV, as a mean over polarisations. The first transition at that point whose mean Kane energy is 1 eV or more lies 0.22 eV higher. But absorption is strong just above that gap, so the transition across the least direct gap doesn't describe the edge.", "Some polarisation reaches 1 per μm at 3.85 eV, and at 3.98 eV all of them do, a spread of 0.13 eV. The first polarisation lies at 31° from a and the last at 28° from c, 87° apart.", "Up to 11 eV, the mean ε₂, smoothed by 0.1 eV, has peaks of 3.7 at 4.0 eV, 4.7 at 6.3 eV and 1.3 at 7.2 eV.", "The remaining notes are on the crystal's structure and ground state.", "Its volume ends 8% smaller than in the measured structure from which it began. The calculation leaves out thermal and zero-point expansion."]}, "run_times": {"this_property": ["HSE06 single point with band energies (70 atoms, 18 k-points, bands at 8 k-points): 51 s on 32 vCPUs (Intel Xeon).", "r²SCAN+rVV10 single point with independent-particle optics (70 atoms, 36 k-points, 259 bands, k·p interpolation between the k-points): 1.7 min on 16 vCPUs (Intel Xeon).", "r²SCAN+rVV10 single point with independent-particle optics (70 atoms, 36 k-points, 1 k-point for the optics, 95 empty bands): 20 s on 16 vCPUs (AMD EPYC).", "Together these used 60 vCPU-minutes."]}}